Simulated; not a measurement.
{"formula": "Rb3Al2Bi3", "space_group": "Cmcm", "property": "orbital make-up of the electronic states", "method": {"name": "r²SCAN+rVV10, with Löwdin's projections of the states", "program": "our DFT code", "known_error": "In our tests on 61 crystals, our DFT code and VASP agreed within 0.05 eV on a centre and 1 point on a share nine times in ten, but another choice of orbitals often changes a share by 10 to 60% of itself, and typically moves a centre by 0.1 eV, or by 0.3 for an early metal's d and 0.7 for a metal's p."}, "notes": ["Our DFT code projects the states on free atoms' orbitals, made orthogonal by Löwdin's method, and our own script averages over energy, so counts and shares are approximate.", "A shell's centre is the mean energy of the middle 80% of its filled states, over all its element's atoms, and its marks are the means around their 10% and 90% points. Its count includes its share of the bonds, so a formally empty shell has one too.", "Energies are from the valence-band top, and states are counted down to −17 eV. A shell may have gaps between its marks, so its centre is a mean and needn't be a level. Weight in a distant band can pull a mark far out, and the centre too.", "The shares of the highest filled and the lowest empty state are means over any states that are degenerate with them. Those within 0.3 eV can differ, since a flatter band nearby can outweigh that state.", "These states are calculated without spin–orbit coupling, which would split Bi 6p and Rb 4p, and could mix or swap the make-up of the band edges.", "The remaining notes are on the crystal's structure and ground state.", "The ground state's two gaps alone don't show whether spin–orbit coupling has inverted the bands.", "Without spin–orbit coupling, the gap in r²SCAN+rVV10 of a compound of Pb, Bi or Po can be far wider than the real one, as it is in PbTe and Bi₂Te₃.", "With spin–orbit coupling a gap in r²SCAN+rVV10 is usually too narrow, unless the bands are inverted, so it needn't be nearer the real one than the gap without."], "caution": "Some of these results are doubtful; see the notes after them.", "values": {"filled_shells": {"Rb 4p": {"electrons_per_atom": 6.0, "centre_eV": -12.28, "lower_mark_eV": -12.4, "upper_mark_eV": -12.1}, "Al 3p": {"electrons_per_atom": 1.9, "centre_eV": null, "lower_mark_eV": null, "upper_mark_eV": -1.2}, "Bi 6s": {"electrons_per_atom": 1.7, "centre_eV": -10.46, "lower_mark_eV": -11.6, "upper_mark_eV": -6.9}, "Bi 6p": {"electrons_per_atom": 4.0, "centre_eV": -1.83, "lower_mark_eV": -4.7, "upper_mark_eV": -0.5}}, "shares_within_0.3_eV_of_the_valence_band_top_percent": {"Bi 6p": 89, "Al 3p": 3, "the rest": 8}, "shares_within_0.3_eV_of_the_conduction_band_bottom_percent": {"Bi 6p": 37, "Al 3p": 17, "the rest": 46}, "shares_of_the_highest_filled_state_percent": {"Bi 6p": 96, "the rest": 3}, "shares_of_the_lowest_empty_state_percent": {"Bi 6p": 33, "Al 3p": 19, "the rest": 48}}, "structure": {"cell": {"a": 21.834, "b": 8.144, "c": 6.974}, "sites": [["Rb", "4c", 0, 0.141, 0.25], ["Rb", "8g", 0.1777, 0.8221, 0.25], ["Al", "8e", 0.4197, 0, 0], ["Bi", "4c", 0, 0.6878, 0.25], ["Bi", "8g", 0.1505, 0.32, 0.25]], "relaxed_in": "r²SCAN+rVV10", "starting_structure": "a guess, made by putting other elements into another crystal's structure, and relaxing or resizing it with learned potentials"}, "ground_state": {"method": "r²SCAN+rVV10", "program": "our DFT code", "energy_above_hull_meV_per_atom": 0, "magnetic_order": "none"}, "notes_on_the_results": {"notes": ["Part of Al 3p lies far down, among the s bands, which pull its lower mark down to −10.9 eV, and can pull its centre too, which comes out at −3.91 eV, so neither is given as a value.", "The highest energy at which Rb 4p holds most of the states is −12.11 eV, and the next band begins 0.50 eV above that.", "The rest of the states lies in shells that aren't named, such as most elements' outer s, or in no orbital, as between the atoms. At the conduction-band bottom it is so large that the named shells are a poor description. Most metals' empty p shells aren't projected on, so their neighbours' counts and shares take in part of that weight."]}, "run_times": {"this_property": ["Our DFT code, r²SCAN+rVV10 single point with density of states (16 atoms, 80 k-points, 8×8×8 k-mesh for the density of states): 38 s on 16 vCPUs (AMD EPYC)."]}}